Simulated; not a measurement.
{"material": "TiCu on diamond(001)", "family": "contacts to diamond", "design": {"semiconductor": "diamond", "face": "(001)", "contact": "TiCu", "termination": null}, "name": "TiCu on diamond(001)", "semiconductor": "diamond", "semiconductor_face": "(001)", "contact": "TiCu", "contact_structure": "relaxed from COD 1524654", "contact_space_group": "P4/nmm", "spin": "none, so any magnetic order is left out", "terminating_element": null, "segregated_element": null, "method": "Periodic cells of alternating semiconductor and contact, each with two interfaces and its own orientation of the contact, which takes the strain. The learned potential PET-MAD chose each cell's endings and arrangement. Our DFT code then relaxed all but the semiconductor's middle in r²SCAN (PAW, 480 eV). A barrier joins r²SCAN's Fermi level to the bulk's HSE06 band edges through the electrostatic potential in that middle, with spin–orbit coupling in the valence edge. It and the interface energy are means of the cell's two interfaces. The interface energy is against the bulk semiconductor and the strained contact, whose strain energy is the learned potential's, at the chemical potentials given, which are in the middle of any range that is left free, and against the pure element for any added atoms. That with no reservoir has each cell at the potentials that favour it least, of those that the two crystals allow. A relaxation has settled once its forces are under 0.12 eV/Å and the next step promises under 0.03 eV, or once they are under 0.35 eV/Å and two steps have gained under 0.03 eV.", "check_against_measurements": {"summary": "This method failed its comparison with measurements on such contacts. Against published hole barriers of 38 contacts on bare or terminated diamond, it was 0.62 eV off (root mean square), and 0.31 eV too high on average. The difference between two contacts or terminations was 0.66 eV off, which ties with the 0.67 eV of predicting none. Compounds and interface energies are unchecked. That comparison came before terminated faces were made to keep their order, and a rerun of most of those cases was no better. The calculated gap is 5.30 eV, against a measured 5.47 (as quoted by Baumann and Nemanich, Journal of Applied Physics 83, 2072, 1998). So these values are this method's, and aren't known to be a real contact's.", "properties": {}}, "notes": ["with one cell, the barrier is that of the arrangement found, and another search could give a different one", "every interface is clean and at 0 K; the search lets the outer 3 to 4 Å of each crystal mix, which for a reactive metal can take up most or all of the contact, as that may be only 11 Å thick", "the search is short and can miss the lowest arrangement, and the barriers have no image lowering or band bending", "the k-mesh is shifted to leave out the zone's centre, so states at a band's very edge aren't sampled; a negative barrier means that the Fermi level lies in the band, and its size is rough", "VASP supplied the band edges' small steps from the k-mesh to the true extrema, and the spin–orbit shift"], "electron_barrier_eV": 3.7, "hole_barrier_eV": 1.6, "hse06_band_gap_eV": 5.3, "interface_energy_J_per_m2": 2.38, "interface_energy_with_no_reservoir_J_per_m2": 2.62, "values_are": "means over the cells", "cells_without_a_result": 0, "barrier_standard_error_eV": 0.2, "barrier_standard_error_is": "from the difference between a cell's two interfaces", "chemical_potentials_against_the_elements_eV": {"C": 0.0, "Ti": -0.15, "Cu": -0.15}, "cells": [{"contact_face": "(001)", "contact_strains_percent": [2.7, 2.7], "area_angstrom2": 50.7, "formula": "C163Cu20Ti30", "electron_barrier_eV": 3.7, "hole_barrier_eV": 1.6, "interface_energy_J_per_m2": 2.38, "rough_electron_barriers_at_the_semiconductors_upper_and_lower_faces_from_the_field_in_its_middle_eV": [3.89, 3.5], "k_mesh": [4, 4, 1], "largest_force_eV_per_angstrom": 0.328, "relaxation_settled": true, "thickest_mixed_layer_angstrom": 0.7, "contact_atoms": 50, "contact_atoms_over_3.6_angstrom_from_the_semiconductors": 30, "structure_from_the_learned_potential": {"lattice_angstrom": [[5.035, 5.035, 0.0], [-5.035, 5.035, 0.0], [1.761, 2.987, 32.725]], "species": ["Cu", "Cu", "Cu", "Cu", "Cu", "Ti", "Ti", "Ti", "Ti", "Ti", "Ti", "Ti", "Ti", "Ti", "Ti", "C", "C", "C", "C", "C", "C", "C", "C", "C", "C", "C", "C", "C", "C", "C", "C", "C", "C", "C", "C", "C", "C", "C", "C", "C", "C", "C", "C", "C", "C", "C", "C", "C", "C", "C", "C", "C", "C", "C", "C", "C", "C", "C", "C", "C", "C", "C", "C", "C", "C", "C", "C", "C", "C", "C", "C", "C", "C", "C", "C", "C", "C", "C", "C", "C", "C", "C", "C", "C", "C", "C", "C", "C", "C", "C", "C", "C", "C", "C", "C", "C", "C", "C", "C", "C", "C", "C", "C", "C", "C", "C", "C", "C", "C", "C", "C", "C", "C", "C", "C", "C", "C", "C", "C", "C", "C", "C", "C", "C", "C", "C", "C", "C", "C", "C", "C", "C", "C", "C", "C", "C", "C", "C", "C", "C", "C", "C", "C", "C", "C", "C", "C", "C", "C", "C", "C", "C", "C", "C", "C", "C", "C", "C", "C", "C", "C", "C", "C", "C", "C", "C", "C", "C", "C", "C", "C", "C", "C", "C", "Ti", "C", "C", "Ti", "C", "C", "Ti", "Ti", "Ti", "Ti", "Ti", "Ti", "Ti", "Ti", "Cu", "Cu", "Cu", "Cu", "Cu", "Cu", "Cu", "Cu", "Cu", "Cu", "Ti", "Ti", "Ti", "Ti", "Ti", "Ti", "Ti", "Ti", "Ti", "Ti", "Cu", "Cu", "Cu", "Cu", "Cu"], "cartesian_positions_angstrom": [[-1.403, 6.261, -11.948], [-0.45, 9.344, -11.924], [0.515, 2.256, -11.909], [1.694, 5.29, -11.908], [-2.374, 3.304, -11.894], [2.613, 3.188, -10.665], [-0.407, 4.335, -10.59], [0.691, 7.273, -10.587], [-3.496, 5.308, -10.555], [3.63, 6.344, -10.352], [-0.418, 9.114, -9.084], [0.693, 2.365, -8.928], [1.628, 5.22, -8.912], [-2.503, 3.53, -8.815], [-1.391, 6.263, -8.705], [2.591, 3.064, -8.58], [-0.245, 4.487, -8.534], [0.564, 7.309, -8.523], [-3.83, 5.201, -8.101], [3.682, 5.543, -7.902], [-1.234, 2.033, -7.881], [-2.619, 5.098, -7.207], [0.053, 7.459, -7.189], [2.442, 2.66, -7.187], [0.055, 4.903, -7.178], [-0.021, 0.055, -7.14], [2.525, 5.152, -7.016], [-2.376, 2.488, -7.014], [-0.021, 2.433, -7.001], [-0.015, 8.792, -6.319], [-0.005, 6.242, -6.309], [-2.524, 6.342, -6.316], [-2.483, 3.802, -6.286], [2.514, 3.841, -6.245], [0.01, 3.736, -6.228], [0.021, 1.248, -6.144], [2.46, 6.328, -6.144], [-1.267, 6.3, -5.383], [1.26, 8.803, -5.392], [-1.255, 8.804, -5.361], [1.265, 3.787, -5.326], [1.274, 1.261, -5.326], [-1.243, 3.803, -5.331], [1.231, 6.296, -5.315], [3.774, 6.288, -5.275], [-1.254, 7.556, -4.472], [-1.264, 5.045, -4.462], [-3.761, 5.024, -4.467], [1.24, 7.56, -4.458], [1.251, 5.042, -4.439], [1.269, 2.524, -4.448], [-1.26, 2.528, -4.434], [3.78, 5.028, -4.437], [0.0, 0.0, -3.561], [0.0, 2.518, -3.561], [-2.518, 2.518, -3.561], [-2.518, 5.036, -3.561], [2.518, 2.518, -3.561], [2.518, 5.036, -3.561], [0.0, 5.036, -3.561], [0.0, 7.553, -3.561], [0.0, 1.259, -2.67], [0.0, 3.777, -2.67], [-2.518, 3.777, -2.67], [-2.518, 6.294, -2.67], [2.518, 3.777, -2.67], [2.518, 6.294, -2.67], [0.0, 6.294, -2.67], [0.0, 8.812, -2.67], [-3.777, 3.777, -1.78], [1.259, 1.259, -1.78], [-1.259, 1.259, -1.78], [-1.259, 3.777, -1.78], [-1.259, 6.294, -1.78], [3.777, 3.777, -1.78], [1.259, 3.777, -1.78], [1.259, 6.294, -1.78], [-3.777, 5.036, -0.89], [1.259, 2.518, -0.89], [-1.259, 2.518, -0.89], [-1.259, 5.036, -0.89], [-1.259, 7.553, -0.89], [3.777, 5.036, -0.89], [1.259, 5.036, -0.89], [1.259, 7.553, -0.89], [-2.518, 2.518, 0.0], [-2.518, 5.036, 0.0], [0.0, 0.0, 0.0], [0.0, 2.518, 0.0], [0.0, 5.036, 0.0], [0.0, 7.553, 0.0], [2.518, 2.518, 0.0], [2.518, 5.036, 0.0], [-2.518, 3.777, 0.89], [-2.518, 6.294, 0.89], [0.0, 1.259, 0.89], [0.0, 3.777, 0.89], [0.0, 6.294, 0.89], [0.0, 8.812, 0.89], [2.518, 3.777, 0.89], [2.518, 6.294, 0.89], [-1.259, 1.259, 1.78], [-1.259, 3.777, 1.78], [-3.777, 3.777, 1.78], [1.259, 1.259, 1.78], [1.259, 3.777, 1.78], [1.259, 6.294, 1.78], [-1.259, 6.294, 1.78], [3.777, 3.777, 1.78], [-1.259, 2.518, 2.67], [-1.259, 5.036, 2.67], [-3.777, 5.036, 2.67], [1.259, 2.518, 2.67], [1.259, 5.036, 2.67], [1.259, 7.553, 2.67], [-1.259, 7.553, 2.67], [3.777, 5.036, 2.67], [0.0, 0.0, 3.561], [0.0, 2.518, 3.561], [-2.518, 2.518, 3.561], [-2.518, 5.036, 3.561], [2.518, 2.518, 3.561], [2.518, 5.036, 3.561], [0.0, 5.036, 3.561], [0.0, 7.553, 3.561], [-0.001, 8.815, 4.446], [2.515, 3.78, 4.446], [-2.509, 3.782, 4.447], [-2.529, 6.29, 4.45], [0.004, 6.29, 4.449], [2.518, 6.291, 4.449], [-0.005, 1.256, 4.451], [0.008, 3.78, 4.453], [-1.259, 8.822, 5.329], [1.264, 6.277, 5.336], [1.26, 3.78, 5.347], [1.273, 8.818, 5.33], [-1.267, 6.287, 5.332], [3.775, 6.294, 5.345], [-1.255, 3.789, 5.341], [1.246, 1.259, 5.346], [1.283, 7.552, 6.188], [-1.253, 7.548, 6.195], [1.236, 2.516, 6.224], [3.79, 5.041, 6.234], [-1.265, 2.537, 6.228], [-3.762, 5.035, 6.249], [-1.268, 5.033, 6.257], [1.246, 5.029, 6.251], [0.039, 7.56, 7.034], [2.496, 2.516, 7.065], [2.552, 5.038, 7.116], [-2.506, 2.522, 7.12], [-5.024, 5.045, 7.138], [-0.03, 2.518, 7.138], [-0.044, 5.053, 7.167], [-2.515, 5.04, 7.183], [2.534, 6.324, 7.946], [2.517, 3.74, 7.951], [-0.033, 8.768, 7.97], [0.028, 6.375, 7.979], [0.07, 1.27, 8.009], [-2.498, 6.342, 8.054], [-0.035, 3.77, 8.07], [-2.587, 3.764, 8.107], [1.331, 6.293, 8.738], [-1.282, 8.529, 8.744], [1.26, 3.789, 8.892], [1.268, 1.387, 8.909], [-1.167, 6.692, 8.928], [1.105, 8.735, 8.957], [-1.359, 3.654, 8.994], [1.452, 5.131, 9.591], [1.285, 2.55, 9.878], [-0.797, 1.294, 9.964], [0.606, 9.105, 10.297], [-1.645, 3.224, 10.363], [-2.684, 5.259, 10.375], [-0.819, 6.292, 10.38], [2.343, 5.195, 10.693], [1.32, 7.154, 10.703], [-1.572, 8.276, 10.717], [0.167, 4.253, 10.882], [0.408, 9.367, 12.328], [1.296, 2.171, 12.346], [-1.669, 3.181, 12.439], [-0.77, 6.271, 12.469], [2.471, 5.279, 12.625], [1.287, 7.302, 13.769], [0.342, 4.219, 13.771], [-1.629, 8.274, 13.785], [-2.713, 5.24, 13.8], [-0.562, 1.264, 13.85], [1.418, 2.264, 15.043], [0.336, 9.287, 15.058], [-0.668, 6.237, 15.083], [-1.693, 3.241, 15.07], [2.359, 5.268, 15.146], [0.342, 4.234, 16.446], [-0.645, 1.237, 16.463], [-1.651, 8.274, 16.459], [-2.68, 5.261, 16.453], [1.345, 7.275, 16.449], [1.35, 2.246, 18.156], [0.353, 9.282, 18.143], [-0.65, 6.264, 18.162], [-1.661, 3.25, 18.142], [2.351, 5.246, 18.144], [0.334, 4.265, 19.566], [-0.685, 1.204, 19.485], [-1.675, 8.28, 19.54], [-2.664, 5.268, 19.52], [1.403, 7.28, 19.508]]}, "structure_relaxed_in_r2scan": {"lattice_angstrom": [[5.035, 5.035, 0.0], [-5.035, 5.035, 0.0], [1.726, 2.926, 32.769]], "species": ["Cu", "Cu", "Cu", "Cu", "Cu", "Ti", "Ti", "Ti", "Ti", "Ti", "Ti", "Ti", "Ti", "Ti", "Ti", "C", "C", "C", "C", "C", "C", "C", "C", "C", "C", "C", "C", "C", "C", "C", "C", "C", "C", "C", "C", "C", "C", "C", "C", "C", "C", "C", "C", "C", "C", "C", "C", "C", "C", "C", "C", "C", "C", "C", "C", "C", "C", "C", "C", "C", "C", "C", "C", "C", "C", "C", "C", "C", "C", "C", "C", "C", "C", "C", "C", "C", "C", "C", "C", "C", "C", "C", "C", "C", "C", "C", "C", "C", "C", "C", "C", "C", "C", "C", "C", "C", "C", "C", "C", "C", "C", "C", "C", "C", "C", "C", "C", "C", "C", "C", "C", "C", "C", "C", "C", "C", "C", "C", "C", "C", "C", "C", "C", "C", "C", "C", "C", "C", "C", "C", "C", "C", "C", "C", "C", "C", "C", "C", "C", "C", "C", "C", "C", "C", "C", "C", "C", "C", "C", "C", "C", "C", "C", "C", "C", "C", "C", "C", "C", "C", "C", "C", "C", "C", "C", "C", "C", "C", "C", "C", "C", "C", "C", "C", "Ti", "C", "C", "Ti", "C", "C", "Ti", "Ti", "Ti", "Ti", "Ti", "Ti", "Ti", "Ti", "Cu", "Cu", "Cu", "Cu", "Cu", "Cu", "Cu", "Cu", "Cu", "Cu", "Ti", "Ti", "Ti", "Ti", "Ti", "Ti", "Ti", "Ti", "Ti", "Ti", "Cu", "Cu", "Cu", "Cu", "Cu"], "cartesian_positions_angstrom": [[-1.331, 6.291, -11.993], [-0.38, 9.304, -11.93], [0.573, 2.331, -11.929], [1.715, 5.22, -11.929], [-2.334, 3.324, -11.929], [2.696, 3.139, -10.657], [-0.404, 4.39, -10.614], [0.791, 7.264, -10.552], [-3.473, 5.355, -10.586], [3.673, 6.313, -10.474], [-0.33, 9.15, -9.067], [0.691, 2.39, -8.915], [1.687, 5.151, -8.932], [-2.454, 3.544, -8.82], [-1.288, 6.288, -8.563], [2.624, 3.026, -8.596], [-0.214, 4.499, -8.566], [0.685, 7.342, -8.463], [-3.798, 5.188, -8.104], [3.691, 5.527, -7.887], [-1.241, 2.028, -7.894], [-2.603, 5.091, -7.199], [0.045, 7.485, -7.185], [2.39, 2.656, -7.193], [0.106, 4.898, -7.194], [-0.01, 0.056, -7.126], [2.547, 5.138, -7.005], [-2.38, 2.483, -7.022], [-0.029, 2.435, -6.988], [-0.009, 8.792, -6.312], [-0.007, 6.25, -6.31], [-2.533, 6.329, -6.311], [-2.48, 3.799, -6.283], [2.502, 3.828, -6.247], [0.012, 3.74, -6.236], [0.017, 1.239, -6.146], [2.471, 6.321, -6.147], [-1.265, 6.295, -5.391], [1.27, 8.805, -5.388], [-1.256, 8.801, -5.37], [1.257, 3.78, -5.323], [1.27, 1.259, -5.322], [-1.248, 3.803, -5.34], [1.234, 6.299, -5.32], [3.776, 6.284, -5.271], [-1.255, 7.551, -4.476], [-1.263, 5.047, -4.465], [-3.764, 5.025, -4.462], [1.241, 7.565, -4.459], [1.248, 5.039, -4.443], [1.269, 2.519, -4.445], [-1.258, 2.526, -4.438], [3.777, 5.021, -4.439], [0.0, 0.0, -3.561], [0.0, 2.518, -3.561], [-2.518, 2.518, -3.561], [-2.518, 5.036, -3.561], [2.518, 2.518, -3.561], [2.518, 5.036, -3.561], [0.0, 5.036, -3.561], [0.0, 7.553, -3.561], [0.0, 1.259, -2.67], [0.0, 3.777, -2.67], [-2.518, 3.777, -2.67], [-2.518, 6.294, -2.67], [2.518, 3.777, -2.67], [2.518, 6.294, -2.67], [0.0, 6.294, -2.67], [0.0, 8.812, -2.67], [-3.777, 3.777, -1.78], [1.259, 1.259, -1.78], [-1.259, 1.259, -1.78], [-1.259, 3.777, -1.78], [-1.259, 6.294, -1.78], [3.777, 3.777, -1.78], [1.259, 3.777, -1.78], [1.259, 6.294, -1.78], [-3.777, 5.036, -0.89], [1.259, 2.518, -0.89], [-1.259, 2.518, -0.89], [-1.259, 5.036, -0.89], [-1.259, 7.553, -0.89], [3.777, 5.036, -0.89], [1.259, 5.036, -0.89], [1.259, 7.553, -0.89], [-2.518, 2.518, 0.0], [-2.518, 5.036, 0.0], [0.0, 0.0, 0.0], [0.0, 2.518, 0.0], [0.0, 5.036, 0.0], [0.0, 7.553, 0.0], [2.518, 2.518, 0.0], [2.518, 5.036, 0.0], [-2.518, 3.777, 0.89], [-2.518, 6.294, 0.89], [0.0, 1.259, 0.89], [0.0, 3.777, 0.89], [0.0, 6.294, 0.89], [0.0, 8.812, 0.89], [2.518, 3.777, 0.89], [2.518, 6.294, 0.89], [-1.259, 1.259, 1.78], [-1.259, 3.777, 1.78], [-3.777, 3.777, 1.78], [1.259, 1.259, 1.78], [1.259, 3.777, 1.78], [1.259, 6.294, 1.78], [-1.259, 6.294, 1.78], [3.777, 3.777, 1.78], [-1.259, 2.518, 2.67], [-1.259, 5.036, 2.67], [-3.777, 5.036, 2.67], [1.259, 2.518, 2.67], [1.259, 5.036, 2.67], [1.259, 7.553, 2.67], [-1.259, 7.553, 2.67], [3.777, 5.036, 2.67], [0.0, 0.0, 3.561], [0.0, 2.518, 3.561], [-2.518, 2.518, 3.561], [-2.518, 5.036, 3.561], [2.518, 2.518, 3.561], [2.518, 5.036, 3.561], [0.0, 5.036, 3.561], [0.0, 7.553, 3.561], [0.002, 8.815, 4.45], [2.518, 3.782, 4.447], [-2.515, 3.781, 4.45], [-2.527, 6.29, 4.452], [-0.002, 6.29, 4.45], [2.519, 6.29, 4.451], [-0.006, 1.258, 4.452], [-0.003, 3.781, 4.456], [-1.259, 8.82, 5.332], [1.26, 6.284, 5.334], [1.257, 3.778, 5.34], [1.27, 8.817, 5.337], [-1.269, 6.29, 5.336], [3.776, 6.297, 5.347], [-1.262, 3.778, 5.352], [1.247, 1.259, 5.343], [1.264, 7.554, 6.199], [-1.26, 7.553, 6.199], [1.243, 2.518, 6.222], [3.788, 5.04, 6.236], [-1.268, 2.527, 6.242], [-3.765, 5.038, 6.248], [-1.275, 5.033, 6.254], [1.255, 5.031, 6.245], [0.015, 7.555, 7.05], [2.499, 2.52, 7.081], [2.546, 5.033, 7.118], [-2.523, 2.508, 7.122], [-5.023, 5.047, 7.138], [-0.017, 2.511, 7.134], [-0.037, 5.038, 7.152], [-2.518, 5.04, 7.184], [2.534, 6.314, 7.975], [2.519, 3.748, 7.97], [-0.025, 8.775, 7.975], [0.014, 6.357, 7.984], [0.076, 1.272, 8.011], [-2.495, 6.339, 8.059], [-0.042, 3.759, 8.071], [-2.574, 3.764, 8.1], [1.305, 6.292, 8.73], [-1.28, 8.578, 8.747], [1.258, 3.776, 8.888], [1.276, 1.376, 8.923], [-1.162, 6.643, 8.933], [1.111, 8.702, 8.956], [-1.341, 3.654, 8.974], [1.458, 5.124, 9.569], [1.303, 2.523, 9.897], [-0.794, 1.199, 9.908], [0.618, 9.068, 10.31], [-1.574, 3.19, 10.326], [-2.686, 5.195, 10.314], [-0.831, 6.242, 10.376], [2.356, 5.162, 10.657], [1.295, 7.131, 10.694], [-1.495, 8.218, 10.701], [0.236, 4.2, 10.851], [0.426, 9.345, 12.33], [1.332, 2.107, 12.315], [-1.632, 3.072, 12.374], [-0.756, 6.214, 12.449], [2.485, 5.223, 12.59], [1.307, 7.249, 13.748], [0.351, 4.162, 13.734], [-1.622, 8.204, 13.758], [-2.668, 5.157, 13.792], [-0.552, 1.204, 13.848], [1.427, 2.202, 15.035], [0.348, 9.222, 15.056], [-0.636, 6.197, 15.087], [-1.666, 3.174, 15.058], [2.37, 5.209, 15.14], [0.36, 4.178, 16.464], [-0.621, 1.184, 16.484], [-1.64, 8.223, 16.478], [-2.654, 5.204, 16.469], [1.366, 7.226, 16.468], [1.378, 2.185, 18.144], [0.379, 9.231, 18.129], [-0.639, 6.209, 18.145], [-1.638, 3.189, 18.135], [2.364, 5.201, 18.128], [0.356, 4.196, 19.584], [-0.661, 1.146, 19.495], [-1.657, 8.254, 19.546], [-2.635, 5.189, 19.55], [1.396, 7.229, 19.504]]}}], "notes_on_the_results": {"notes": ["the search could add or remove atoms at the chemical potentials given, as if from a reservoir, and the interface energy includes what that gained; had the two crystals been their only source, with pure elements left over, the same cells would give 2.62 J/m², or less if those elements reacted in turn"]}, "run_times": ["structure search with the learned potential PET-MAD (213 atoms): 1,632 s on 16 vCPUs (AMD EPYC).", "r²SCAN relaxation in our DFT code (213 atoms): 377 s on 16 vCPUs (AMD EPYC).", "r²SCAN single point in our DFT code (213 atoms): 982 s on 16 vCPUs (AMD EPYC)."]}